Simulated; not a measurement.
{"formula": "Rb2AgMg2F7", "space_group": "I4/mmm", "property": "band gap", "method": {"name": "HSE06, without phonons or spin–orbit coupling, but for the values that name the coupling", "program": "dft"}, "notes": ["The change that spin–orbit coupling makes to the gap is from HSE06 made self-consistent with it.", "Coordinates of k are in the reciprocal axes of the conventional cell."], "values": {"band_gap_eV": 5.42, "gap_type": "indirect", "valence_top_at": "zone-boundary point k = (0.5, 0, 0.5)", "conduction_bottom_at": "Γ", "least_direct_gap_eV": 5.62, "least_direct_gap_at": "Γ", "band_gap_with_spin_orbit_eV": 5.29, "least_direct_gap_with_spin_orbit_eV": 5.44}, "structure": {"cell": {"a": 3.991, "c": 21.611}, "sites": [["Rb", "4e", 0, 0, 0.1848], ["Ag", "2a", 0, 0, 0], ["Mg", "4e", 0, 0, 0.4102], ["F", "2b", 0, 0, 0.5], ["F", "4e", 0, 0, 0.3176], ["F", "8g", 0, 0.5, 0.0887]], "relaxed_in": "r²SCAN", "starting_structure": "a calculated one from the Alexandria database"}, "ground_state": {"method": "r²SCAN", "program": "dft", "energy_above_hull_meV_per_atom": 33, "band_gap_eV": 3.88, "magnetic_order": "none"}, "notes_on_the_results": {"on_the_method": {"known_error": "In our tests on ten ionic halides to which it gave 4 to 6 eV, HSE06 was 1.1 to 2.6 eV narrower than the measured band gap."}}, "run_times": {"this_property": ["HSE06 single point with band energies (12 atoms, 49 k-points, bands at 4 k-points): 20 s on 16 vCPUs (Intel Xeon).", "r²SCAN+SOC single point with band energies (12 atoms, 49 k-points, with a search for the band edges over many further k-points): 10 s on 16 vCPUs (Intel Xeon).", "HSE06+SOC single point with band energies (12 atoms, 49 k-points, bands at 2 k-points): 2.1 min on 16 vCPUs (Intel Xeon).", "Together these used 42 vCPU-minutes."]}}